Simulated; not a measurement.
{"formula": "Ni3OF5", "space_group": "P1", "property": "altermagnetism and spin splitting", "method": {"name": "r²SCAN+U (U = 2.4 eV on Ni)", "program": "dft", "known_error": "Its classing of a given order agreed with a second analysis for all 137 antiferromagnets in our tests, so it is as sure as the calculated order and structure."}, "notes": ["The remaining notes are on the crystal's structure and ground state.", "In our tests on five chlorides and bromides, the gap in r²SCAN with a U was up to 1.5 eV too narrow. We have tested no fluoride, whose gap may be several eV too narrow.", "r²SCAN+U can choose the wrong magnetic order, or give one to a crystal that really has none."], "values": {"is_altermagnet": false, "largest_spin_moment_within_a_sphere_μB": 1.82}, "structure": {"cell": {"a": 4.652, "b": 5.566, "c": 7.677, "alpha": 86.13, "beta": 90, "gamma": 90.03}, "sites": [["Ni", "1a", 0, 0, 0], ["Ni", "1a", 0, 0.6713, 0.3219], ["Ni", "1a", 0.5037, 0.4959, 0.9886], ["Ni", "1a", 0.512, 0.8402, 0.6576], ["Ni", "1a", 0.5253, 0.1594, 0.3291], ["Ni", "1a", 0.9984, 0.3237, 0.6537], ["O", "1a", 0.7041, 0.1272, 0.558], ["O", "1a", 0.8127, 0.961, 0.2259], ["F", "1a", 0.2026, 0.0323, 0.7651], ["F", "1a", 0.2043, 0.3657, 0.4215], ["F", "1a", 0.2064, 0.6982, 0.091], ["F", "1a", 0.3047, 0.8665, 0.4271], ["F", "1a", 0.3097, 0.5321, 0.7532], ["F", "1a", 0.3148, 0.1966, 0.0964], ["F", "1a", 0.704, 0.7953, 0.8912], ["F", "1a", 0.7044, 0.462, 0.2222], ["F", "1a", 0.8083, 0.6277, 0.5572], ["F", "1a", 0.8119, 0.2981, 0.8909]], "relaxed_in": "r²SCAN+U (U = 2.4 eV on Ni)", "starting_structure": "a calculated one from the Alexandria database"}, "ground_state": {"method": "r²SCAN+U", "program": "dft", "energy_above_hull_meV_per_atom": 68, "magnetic_order": "antiferromagnetic"}, "notes_on_the_results": {"notes": ["In the calculated order, spins are parallel out to 2.99 Å, and opposed in all of the Ni2–Ni6 pairs at 3.09 Å and in none of the Ni1–Ni6 pairs at 3.11 Å. An element's sites are numbered as they come in the structure. The real crystal's pattern can be another.", "It isn't an altermagnet, since a translation takes one spin's atoms to the other's, which makes the two spins' bands the same at every k-point. None of the orders that were searched is one."]}}